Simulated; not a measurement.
{"formula": "LuBiO3", "space_group": "R3c", "property": "band gap", "method": {"name": "HSE06, without phonons or spin–orbit coupling, but for the values that name the coupling", "program": "dft", "known_error": "In our tests on 56 compounds of Tl, Pb or Bi, HSE06 without spin–orbit coupling missed the measured gap by 0.5 eV on average, and was usually too wide."}, "notes": ["The change that spin–orbit coupling makes to the gap is from HSE06 made self-consistent with it.", "In our tests on 16 gaps under 4 eV, HSE06 with the coupling was 0.2 eV narrower than measured on average, and it can be 1 eV narrower in an ionic crystal.", "Coordinates of k are in the reciprocal axes of the conventional cell."], "caution": "The crystal's structure or ground state is in some doubt; see the notes after the results.", "values": {"band_gap_eV": 4.25, "gap_type": "indirect", "valence_top_at": "zone-boundary point k = (0, 0, 1.5)", "conduction_bottom_at": "zone-boundary point k = (0, 0.5, 1)", "least_direct_gap_eV": 4.45, "least_direct_gap_at": "zone-boundary point k = (0, 0.5, 1)", "band_gap_with_spin_orbit_eV": 3.8, "least_direct_gap_with_spin_orbit_eV": 3.93}, "structure": {"cell": {"a": 5.955, "c": 14.895}, "sites": [["Lu", "6a", 0, 0, 0], ["Bi", "6a", 0, 0, 0.2121], ["O", "18b", 0.0369, 0.4258, 0.2755]], "relaxed_in": "r²SCAN", "starting_structure": "a calculated one from the Materials Project"}, "ground_state": {"method": "r²SCAN", "program": "dft", "energy_above_hull_meV_per_atom": 42, "band_gap_eV": 3.48, "band_gap_with_spin_orbit_eV": 2.98, "magnetic_order": "none"}, "notes_on_the_results": {"notes": ["The remaining notes are on the crystal's structure and ground state.", "Another structure of this formula, one built by analogy in space group C2/c, lies 11 meV per atom below the crystal."]}, "run_times": {"this_property": ["HSE06 single point with band energies, 2 runs (10 atoms, bands at 4 k-points): 14 s (3×3×3 k-mesh) and 21 s (50 k-points) on 16 vCPUs (AMD EPYC).", "HSE06+SOC single point with band energies (10 atoms, 3×3×3 k-mesh, bands at 4 k-points): 1.8 min on 16 vCPUs (AMD EPYC).", "Together these used 38 vCPU-minutes."]}}